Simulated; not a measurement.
{"formula": "Mg2Mo3O8", "space_group": "P6_3mc", "property": "surface energy and band edges", "of": {"face": "(1 0 -1 2)", "terminations": ["Mo, with O at 0.25 Å beneath it as cut", "O, with O at 0.31 Å and MoO2 at 0.90 Å beneath it as cut"]}, "method": {"name": "r²SCAN+U (U = 2.7 eV on Mo) on a slab", "program": "dft"}, "notes": ["The cut breaks 7.2 Mg–O (1.89 to 2.19 Å), 7.2 Mo–O (2.02 to 2.07 Å) and 4.8 Mo–Mo (2.61 Å) bonds per nm², for the two new faces together.", "The slab's two sides differ, so its energy and stress are their means, and any pair of numbers is in the order of the terminations.", "With a U, the d or f electrons at a face may have several states, and no other was sought.", "The slab is bare and stoichiometric. A learned potential (PET-OMat) chose its cut.", "The remaining notes are on the crystal's structure and ground state.", "A real form can lie above another if it is made at high pressure or temperature. DFT can also misrank two forms, as r²SCAN puts rutile above anatase, and hcp Co above bcc.", "In our tests on oxides, the gap in r²SCAN with a U missed measured ones by 0.5 eV on average, and was about as often too wide as too narrow.", "A U works against bonds between atoms of Mo or W, and favours moments in their place: in our tests with r²SCAN, it removed the pairs of MoO₂'s measured structure, and took the real La₂Mo₂O₇ from 9 to 67 meV per atom above the hull. This crystal has such bonds, so its energy above the hull is probably too high."], "caution": "Some of these results are doubtful; see the notes after them.", "values": {"mean_surface_energy_J_per_m2": null, "ionisation_energy_eV": null, "electron_affinity_eV": null}, "structure": {"cell": {"a": 5.762, "c": 10.334}, "sites": [["Mg", "2b", "1/3", "2/3", 0], ["Mg", "2b", "1/3", "2/3", 0.393], ["Mo", "6c", 0.1824, 0.8176, 0.6791], ["O", "2a", 0, 0, 0.0829], ["O", "2b", "1/3", "2/3", 0.8172], ["O", "6c", 0.1691, 0.8309, 0.2714], ["O", "6c", 0.4833, 0.5167, 0.5482]], "relaxed_in": "r²SCAN+U (U = 2.7 eV on Mo)", "starting_structure": "a calculated one from the Materials Project", "slab": {"atoms": 156, "thickness_A": 21.5, "surface_cell": {"a": 5.76, "b": 14.37, "gamma": 90.0}}}, "ground_state": {"method": "r²SCAN+U", "program": "dft", "energy_above_hull_meV_per_atom": 126, "magnetic_order": "none"}, "notes_on_the_results": {"notes": ["As cut, the slab has an electric field inside, from a polar cut or from charge that passes between its sides, and it wasn't relaxed. Another termination of this face needn't have one. Such a field tilts a slab's levels, and makes its energy depend on its thickness. So its figures are unreliable, and none is given as a value.", "The remaining notes are on the crystal's structure and ground state.", "Another structure of this formula, one from our own calculations in space group P6_3mc too but with its atoms arranged differently, lies 58 meV per atom below the crystal."], "on_the_method": {"known_error": "None applies, since it gives no value."}}, "run_times": {"this_property": ["The learned potential PET-OMat, first guess at the structure, which DFT may not use (26 atoms): 8 s on 4 vCPUs (Intel Xeon).", "The learned potential PET-OMat, screening and relaxations of candidate slabs, 7 runs: from 12 s (at most 128 atoms) to 11 min (at most 200 atoms, 6 faces) on 16 vCPUs (AMD EPYC), summing to 30 min.", "r²SCAN+U single point, 28 runs: from 18 s (26 atoms, 72 k-points) to 21 min (182 atoms, 30 k-points, cell with vacuum) on 16 vCPUs (AMD EPYC), summing to 2.2 h.", "r²SCAN+U single point, 4 runs (26 atoms): from 16 s (48 k-points) to 41 s (56 k-points) on 4 vCPUs (AMD EPYC), summing to 2.1 min.", "r²SCAN+U single point, 2 runs (cell with vacuum): 9.4 min (156 atoms, 40 k-points) and 21 min (182 atoms, 30 k-points) on 32 vCPUs (AMD EPYC).", "r²SCAN+U relaxation in a fixed cell, 13 runs (cell with vacuum): from 71 s (78 atoms, 6 k-points, 8 steps) to 16 min (182 atoms, 14 k-points, 9 steps) on 16 vCPUs (AMD EPYC), summing to 88 min.", "r²SCAN+U single point with band energies, 3 runs (cell with vacuum): from 3.4 min (130 atoms, 8 k-points, bands at 18 k-points) to 10 min (130 atoms, 60 k-points, bands at 18 k-points) on 16 vCPUs (AMD EPYC), summing to 17 min.", "r²SCAN+U single point with band energies, 2 runs (26 atoms, bands at 1 k-point): 14 s (32 k-points) and 17 s (48 k-points) on 4 vCPUs (AMD EPYC).", "HSE06 single point with band energies (26 atoms, 48 k-points, bands at 1 k-point): 47 s on 16 vCPUs (AMD EPYC).", "HSE06 single point, 4 runs (cell with vacuum): from 44 min (78 atoms, 8 k-points) to 6.5 h (130 atoms, 8 k-points) on 32 vCPUs, summing to 11 h.", "HSE06 single point (78 atoms, 6 k-points, cell with vacuum): 58 min on 16 vCPUs (AMD EPYC).", "Together these used 459 vCPU-hours.", "These runs were for 8 cuts of its faces together."]}}